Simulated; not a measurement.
{"formula": "WNi2Ir", "space_group": "I-4m2", "property": "optical response and colour of a metal", "method": {"name": "r²SCAN", "program": "dft", "known_error": "In our tests on 21 metals, its reflectance near 633 nm missed the measured one by 4 percentage points in the median, but by 19 to 28 in copper, TiN and AuAl₂, and in an earlier test by 38 in VN."}, "notes": ["The spectrum is that of independent particles, without local fields or spin–orbit coupling. The free electrons' damping isn't calculated, but taken as 0.1 eV. The transitions between bands are smeared by 0.1 eV, and their lifetimes, which would smooth peaks and dips, are left out.", "A reflectance is a flat surface's at normal incidence, and the colour is that of its mirror reflection in daylight. They and ε are means over polarisations. The film is free-standing and has that mean ε, and the sunlight is AM1.5G. The sphere is far smaller than the wavelength, and a value for a range is a mean over photon energy.", "The lowest plasmon is taken as the first energy at which ε₁ rises through zero with an ε₂ under 2, or under 5 if that zero is sharp. The strongest peak of energy loss can lie far higher. Over 8 eV ε₁ often grazes zero, so the plasmon can be many eV wide, and another zero could have counted. Its energy hasn't been tested against measurement."], "values": {"unscreened_plasma_energy_of_free_electrons_eV": 4.61, "least_unscreened_plasma_energy_over_polarisations_eV": 4.48, "polarisation_of_plasmon_and_onset": "none, as they are those of the mean ε", "lowest_plasmon_eV": 16.49, "interband_onset_eV": null, "reflectance_percent": {"450 nm": 62, "550 nm": 58, "633 nm": 57, "650 nm": 57}, "permittivity_at_633_nm": {"ε1": 9.9, "ε2": 32}, "interband_ε2": {"0.5 eV": 38, "0.75 eV": 40, "1 eV": 38, "1.25 eV": 36, "1.5 eV": 34, "2 eV": 31, "3 eV": 33, "5 eV": 9.4}, "colour_CIELAB": {"L*": 81, "a*": 1, "b*": -3, "C*": 3}, "sunlight_absorbed_by_an_opaque_piece_percent": 40, "daylight_through_a_10_nm_film_percent": 13, "width_of_hyperbolic_range_eV": 0.0, "absorption_of_a_small_sphere_in_water_um2_per_um3": {"400 to 700 nm": 6.8, "700 to 1350 nm": 3.3}, "mean_interband_ε2_from_800_to_2500_nm": 37}, "structure": {"cell": {"a": 3.683, "c": 7.48}, "sites": [["W", "2a", 0, 0, 0], ["Ni", "2b", 0, 0, 0.5], ["Ni", "2c", 0, 0.5, 0.25], ["Ir", "2d", 0, 0.5, 0.75]], "relaxed_in": "r²SCAN", "starting_structure": "a calculated one from the Alexandria database"}, "ground_state": {"method": "r²SCAN", "program": "dft", "energy_above_hull_meV_per_atom": 29, "magnetic_order": "none"}, "notes_on_the_results": {"notes": ["The free electrons' plasma energy is 4.61 eV (4.5 across c and 4.8 along c). The mean ε₁ first rises through zero at 0.63 eV, but with an ε₂ of 48 that is too damped to count as a plasmon. The lowest zero that is sharp, or has little loss, is the plasmon at 16.49 eV.", "Up to 8 eV, the mean ε₂ of the transitions between bands has local peaks of 40 at 0.8 eV and 37 at 3.2 eV. It is already over 1 at 0.3 eV, the lowest energy that is looked at, so no onset is given. A clear window, in which it stays under 1 just above the plasmon, is looked for only where the plasmon lies under 5 eV.", "At 633 nm, by axis, ε is 6.7 + 39i across c and 16 + 19i along c. Depending on the polarisation, it reflects 61% across c and 48% along c, a contrast of 13 points.", "The absorption of a small sphere of it in water has no strong, clear peak between 0.5 and 5 eV, but rises to 47 μm² per μm³ by 5 eV. The sphere's plasmon needs ε₁ near −3.5 and a small ε₂.", "From 2.73 eV to 3.20 eV, ε₁ is negative for one polarisation and positive for another, and that is the widest of several such stretches. But to count as hyperbolic it has to be larger in size than ε₂ in both, and no such range is 0.05 eV wide. Within that stretch it comes nearest at 2.88 eV, where ε is −3.2 + 30i across c and 10 + 39i along c.", "The remaining notes are on the crystal's structure and ground state.", "The crystal lies 29 meV per atom above another structure of this formula, one from our own calculations in space group Pmn2_1."]}, "run_times": {"this_property": ["r²SCAN single point with independent-particle optics (4 atoms, 1,152 k-points, 288-point k-mesh for the optics, 72 bands, k·p interpolation between the k-points): 38 s on 4 vCPUs (AMD EPYC)."]}}